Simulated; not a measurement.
{"formula": "Nd7O5(SeO3)4Cl3", "space_group": "P-1", "property": "Bader charges", "method": {"name": "r²SCAN, with Bader's analysis of the density", "program": "our DFT code", "known_error": "In our tests on ten compounds of lanthanides with 4f in the core, our DFT code's charge on the lanthanide was 0.03 to 0.08 e higher than VASP's, and no other element's differed by more."}, "notes": ["Sites are numbered by element in the order of the structure's list, and are given only where an element's atoms differ by 0.05 e or more.", "A Bader charge is not an oxidation state: in a salt it's usually smaller, and in an alloy it also counts how the atoms share the space.", "Our own script averages the atoms' charges, and gives any maximum of the density on a bond between two like atoms of a non-metal or metalloid to those atoms.", "The remaining notes are on the crystal's structure and ground state.", "Nd is calculated as trivalent, with its 4f electrons held in the core, so their moment and levels are left out. Its PAW file is pslibrary's, regenerated with an added f projector that was set by agreement with VASP.", "The gap in r²SCAN is usually too narrow, but the 4f levels that are left out, above all Pr's and Tb's, can really lie inside a wide gap, and make the real one narrower still."], "structure": {"cell": {"a": 6.989, "b": 9.584, "c": 15.738, "alpha": 87.66, "beta": 81.86, "gamma": 83.81}, "sites": [["Nd", "2i", 0.1095, 0.1596, 0.3095], ["Nd", "2i", 0.1206, 0.9926, 0.8661], ["Nd", "2i", 0.1335, 0.8388, 0.4483], ["Nd", "2i", 0.3382, 0.6387, 0.7545], ["Nd", "2i", 0.3661, 0.9974, 0.6284], ["Nd", "2i", 0.3682, 0.1597, 0.045], ["Nd", "2i", 0.376, 0.8458, 0.1923], ["Se", "2i", 0.1464, 0.7127, 0.9979], ["Se", "2i", 0.14, 0.2832, 0.7331], ["Se", "2i", 0.1949, 0.4423, 0.1641], ["Se", "2i", 0.3768, 0.2897, 0.4604], ["Cl", "2i", 0.2106, 0.6101, 0.5855], ["Cl", "2i", 0.348, 0.4028, 0.8762], ["Cl", "2i", 0.3704, 0.6063, 0.3288], ["O", "2i", 0.0033, 0.3875, 0.2323], ["O", "2i", 0.0307, 0.1445, 0.9972], ["O", "2i", 0.0432, 0.7779, 0.1977], ["O", "2i", 0.0815, 0.9592, 0.5758], ["O", "2i", 0.1123, 0.2221, 0.6375], ["O", "2i", 0.1627, 0.2252, 0.4624], ["O", "2i", 0.1659, 0.3825, 0.069], ["O", "2i", 0.188, 0.0536, 0.1645], ["O", "2i", 0.1989, 0.869, 0.7381], ["O", "2i", 0.2495, 0.745, 0.8949], ["O", "2i", 0.3132, 0.9569, 0.3314], ["O", "2i", 0.3167, 0.781, 0.0458], ["O", "2i", 0.3132, 0.1482, 0.7559], ["O", "2i", 0.3689, 0.3131, 0.1915], ["O", "2i", 0.4188, 0.0331, 0.9161], ["O", "2i", 0.452, 0.2436, 0.3551], ["O", "2i", 0.4878, 0.8485, 0.4926]], "relaxed_in": "r²SCAN", "starting_structure": "a calculated one from the Materials Project"}, "values": {"mean_charges_e": {"Nd": 2.25, "Se": 2.09, "Cl": -0.78, "O": -1.28}, "charges_of_unlike_sites_e": {"Se1": 2.12, "Se2": 2.09, "Se3": 2.06, "Se4": 2.1, "O1": -1.24, "O2": -1.25, "O3": -1.23, "O4": -1.38, "O5": -1.22, "O6": -1.21, "O7": -1.18, "O8": -1.4, "O9": -1.39, "O10": -1.23, "O11": -1.42, "O12": -1.23, "O13": -1.26, "O14": -1.24, "O15": -1.41, "O16": -1.24, "O17": -1.25}, "mean_basin_volumes_Å3": {"Nd": 16.7, "Se": 15.5, "Cl": 31.3, "O": 14.3}}, "ground_state": {"method": "r²SCAN", "program": "our DFT code", "energy_above_hull_meV_per_atom": 0, "magnetic_order_without_4f_moments": "none"}, "run_times": {"this_property": ["Our DFT code, r²SCAN single point with Bader charges (62 atoms, 40 k-points): 88 s on 16 vCPUs (AMD EPYC)."]}}